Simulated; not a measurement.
{"formula": "Ti2FeAl2", "space_group": "I4_1/amd", "property": "magnetic ground state among collinear orders", "method": {"name": "r²SCAN", "program": "dft", "known_error": "On metals of V to Ni other than oxides and halides in our tests, it told rightly whether a magnet has a net moment or is an antiferromagnet in 82 of 96, made strong magnets' net moments 14% too large on average, and gave moments to 13 of 22 that have no magnetic order. Its competing phases and elements may have used any of our builds. Put on one zero, their energies agreed within 0.13 meV per atom in nine of ten, but about one magnetic run in fifty ended in another state."}, "notes": ["The moments are spins alone, and a site's is that within a sphere whose radius is about 0.4 of its atom's shortest bond.", "Moments that are too large can reverse the polarisation's sign, as they do in iron.", "r²SCAN puts the magnetic metals Cr, Fe and Co too low in energy beside many of their compounds, so one that has been made can seem unstable, most of all where that element is among its competing phases.", "In our tests r²SCAN made most magnetic metals' net moments too large, a few by over half. A weak moment can be several times too large, and even a large one may not be real."], "caution": "Some of these results are doubtful; see the notes after them.", "structure": {"origin_choice": 2, "cell": {"a": 4.108, "c": 18.556}, "sites": [["Ti", "8e", 0, 0.25, 0.0543], ["Fe", "4a", 0, 0.75, 0.125], ["Al", "8e", 0, 0.25, 0.1992]], "relaxed_in": "r²SCAN", "starting_structure": "a calculated one from the Alexandria database"}, "values": {"magnetic_order": "ferrimagnetic", "kind_of_order_is_decided_in_this_method": false, "net_moment_μB_per_formula_unit": 0.05, "magnetisation_T": 0.008, "site_moments_μB": {"Ti": -0.17, "Fe": 0.54}, "spin_polarisation_at_fermi_level_percent": -34, "list_of_orders": [{"order": "parallel spins on Fe", "energy_meV_per_magnetic_atom": 0}, {"order": "spins opposed in all of the Fe–Ti pairs at 2.44 Å, all of the Ti–Ti pairs at 2.88 Å, half of the Fe–Fe pairs at 4.11 Å and 3/4 at 5.07 Å (0.3 μB on only half of the Ti and 0.7 μB on Fe)", "energy_meV_per_magnetic_atom": 0.5}, {"order": "spins opposed in none of the Fe–Fe pairs at 4.11 Å and half at 5.07 Å (0.1 μB on Ti and 0.4 μB on Fe)", "energy_meV_per_magnetic_atom": 2.1}]}, "ground_state": {"method": "r²SCAN", "program": "dft", "energy_above_hull_meV_per_atom": 121}, "notes_on_the_results": {"notes": ["By their coarse meshes of k-points, the list's energies can be several meV off.", "The polarisation is averaged over about 0.1 eV, and is negative since it favours the minority spin.", "The magnetic order is undecided, since the lowest states are too close to rank with confidence. The values are for one of them. The sites' moments are largely cancelled by an opposed spin that is spread over the other atoms and between them. DFT often gives a metal weak moments that the real one lacks, so this one's may not be real.", "This is the lowest state found from 12 collinear starts. The list's distances and energies, per Fe, are from rougher runs with fewer k-points, on the structure relaxed from parallel spins. With the two compared states relaxed and with the full k-points, the best other state lies within 0.1 meV per Fe of it. The list leaves out further states, from +2.6 up."]}}